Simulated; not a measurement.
{"material": "amorphous Y₀.₉Ge₀.₁O₁.₅₅ on SiGe₃", "family": "amorphous insulators on silicon, germanium and other cubic channels", "design": {"channel": "SiGe3", "host": "Y", "guest": "Ge", "share": 0.1, "nitrogen": 0}, "what": "one cell of amorphous Y₀.₉Ge₀.₁O₁.₅₅", "formula": "Y36Ge4O62", "method": "Quenched from the melt with the learned potential PET-MAD, which also gave the vibrations, and relaxed with its cell in r²SCAN (our DFT code). The gap with vibrations is from one snapshot, so its difference from the gap at rest is noisy. A gap is at Γ. It passes over one filled level for every 20 anions, and up to as many empty ones that are spread over fewer than ten atoms. The optical permittivity is from r²SCAN in VASP.", "check_against_measurements": {"summary": "This method failed its check, against internal photoemission from one group on 12 channels and photoemission from seven groups on silicon. Between channels, a change in the insulator's conduction edge over the channel's valence edge was 0.68 eV off (root mean square), where 0.5 was allowed and predicting no change gives 0.70. A change of insulator was 0.69 eV off for electrons, against 0.64, and 0.87 for holes, against 0.92. Without silica, both were about twice as far off as predicting no change. Against internal photoemission, the conduction edges of insulators other than silica lay 0.5 eV too low on silicon, on average, and 0.5 eV too high on germanium. Barriers for holes were 0.7 eV too high on average, and Al₂O₃'s and HfO₂'s on silicon 0.9 to 2.3 eV too high. Nine of the alloy channels weren't compared, SiGe among them. The channel's gap, which the barrier for electrons subtracts, is unchecked, as are the density, the permittivity and the bonds.", "properties": {}}, "caveats": ["By our own rule, a cell is partly crystallised if its cations' strongest Bragg peak is over half a perfect crystal's. Glassy ones have 0.15 to 0.4 of it, and some lie between.", "The hybrid's gaps of these glasses can miss those of real films by about 2 eV either way. Silica's is 9.9 eV against a measured 8.9 (Afanas'ev and Stesmans, 2000)."], "quench_ps": 13.8, "partly_crystallised": false, "density_g_cm3": 4.918, "optical_permittivity_zz": 3.708, "gap_ev": {"r2scan": 4.164, "hse06": 5.16, "dielectric_dependent_pbe0": 6.074, "dielectric_dependent_pbe0_with_vibrations": 5.802}, "cations": {"Ge": {"anions_around": 4.25, "median_bond_angstrom": 1.779}, "Y": {"anions_around": 6.25, "median_bond_angstrom": 2.276}}, "largest_force_left_ev_angstrom": 0.022, "structure_from_learned_potential": {"lattice_angstrom": [[11.521, 0.0, 0.0], [0.0, 11.521, 0.0], [0.0, 0.0, 11.521]], "sites_fractional": [["Ge", 0.921, 0.4672, 0.2583], ["O", 0.9007, 0.3778, 0.627], ["Y", 0.2323, 0.1001, 0.7029], ["Y", 0.2182, 0.6037, 0.3773], ["Y", 0.253, 0.4798, 0.689], ["O", 0.2664, 0.7929, 0.0018], ["O", 0.1856, 0.6617, 0.7564], ["Y", 0.2524, 0.8984, 0.1601], ["O", 0.88, 0.3181, 0.8774], ["O", 0.4268, 0.0676, 0.775], ["O", 0.6269, 0.7441, 0.9329], ["Y", 0.029, 0.7075, 0.1542], ["O", 0.2482, 0.1117, 0.5158], ["O", 0.633, 0.5062, 0.9018], ["O", 0.3755, 0.2466, 0.032], ["Y", 0.0173, 0.2904, 0.7382], ["Y", 0.5617, 0.9266, 0.1669], ["Y", 0.7067, 0.013, 0.4242], ["Ge", 0.4837, 0.5839, 0.1867], ["Y", 0.512, 0.124, 0.9582], ["O", 0.6302, 0.3531, 0.3947], ["Y", 0.74, 0.7304, 0.5873], ["O", 0.1926, 0.7401, 0.2478], ["O", 0.3376, 0.6611, 0.5236], ["Y", 0.755, 0.8776, 0.9121], ["O", 0.7224, 0.8982, 0.2716], ["O", 0.206, 0.2878, 0.6817], ["O", 0.8728, 0.8811, 0.5277], ["Y", 0.0346, 0.9869, 0.9255], ["Y", 0.7895, 0.1865, 0.986], ["O", 0.5717, 0.4623, 0.1572], ["Y", 0.9743, 0.5297, 0.5279], ["Y", 0.4645, 0.7631, 0.4197], ["Y", 0.033, 0.0851, 0.4737], ["O", 0.087, 0.6924, 0.5034], ["Y", 0.5244, 0.6451, 0.8101], ["O", 0.9234, 0.0756, 0.315], ["Y", 0.8874, 0.9489, 0.1806], ["Y", 0.0007, 0.4304, 0.9835], ["O", 0.1295, 0.2953, 0.0484], ["Y", 0.5449, 0.2744, 0.2502], ["O", 0.8646, 0.5596, 0.9168], ["O", 0.5508, 0.1001, 0.5463], ["Y", 0.8705, 0.9932, 0.6854], ["O", 0.8303, 0.7856, 0.0724], ["O", 0.9415, 0.8479, 0.8265], ["O", 0.8256, 0.119, 0.5402], ["O", 0.428, 0.8022, 0.7602], ["Y", 0.4067, 0.058, 0.41], ["Y", 0.2488, 0.2964, 0.4695], ["O", 0.3829, 0.5105, 0.8347], ["O", 0.8684, 0.6737, 0.4519], ["O", 0.6572, 0.3615, 0.6294], ["O", 0.6292, 0.5942, 0.6664], ["O", 0.9358, 0.1016, 0.0695], ["Y", 0.5251, 0.9377, 0.656], ["O", 0.0982, 0.9073, 0.4794], ["O", 0.1612, 0.4684, 0.5121], ["O", 0.6675, 0.0135, 0.0185], ["Y", 0.7676, 0.4663, 0.7641], ["Y", 0.5092, 0.2481, 0.6675], ["O", 0.5547, 0.2687, 0.8436], ["O", 0.8787, 0.6119, 0.6803], ["O", 0.203, 0.0975, 0.9156], ["O", 0.4088, 0.899, 0.2863], ["O", 0.0801, 0.6058, 0.0022], ["O", 0.8493, 0.057, 0.86], ["O", 0.191, 0.9229, 0.7606], ["Y", 0.7789, 0.2985, 0.5006], ["O", 0.5793, 0.7074, 0.1882], ["Y", 0.7529, 0.7131, 0.3026], ["Ge", 0.2361, 0.1864, 0.0385], ["O", 0.0583, 0.8921, 0.0882], ["Y", 0.2567, 0.6194, 0.9431], ["O", 0.3963, 0.5686, 0.0632], ["Y", 0.0346, 0.2018, 0.2078], ["O", 0.4156, 0.9805, 0.0465], ["O", 0.6273, 0.6474, 0.4323], ["O", 0.6159, 0.8645, 0.498], ["Y", 0.3364, 0.9114, 0.8807], ["O", 0.8418, 0.5805, 0.1921], ["O", 0.2023, 0.0983, 0.1605], ["Y", 0.725, 0.6151, 0.0321], ["O", 0.4043, 0.3872, 0.5832], ["O", 0.5759, 0.0838, 0.2939], ["O", 0.7055, 0.8866, 0.7208], ["O", 0.0878, 0.2417, 0.3834], ["Y", 0.5521, 0.4873, 0.5077], ["O", 0.919, 0.3546, 0.1554], ["O", 0.0344, 0.1044, 0.6784], ["Ge", 0.985, 0.8009, 0.4508], ["O", 0.3806, 0.901, 0.5346], ["O", 0.0562, 0.5368, 0.2744], ["Y", 0.4979, 0.4009, 0.9746], ["O", 0.0886, 0.453, 0.8125], ["O", 0.3841, 0.2413, 0.347], ["O", 0.4096, 0.58, 0.3194], ["Y", 0.2307, 0.7976, 0.6134], ["O", 0.6179, 0.2463, 0.0681], ["O", 0.8761, 0.4252, 0.3946], ["Y", 0.9982, 0.6646, 0.8185], ["O", 0.9475, 0.8085, 0.3005]]}, "structure_after_r2scan": {"lattice_angstrom": [[11.201, 0.118, -0.187], [0.118, 11.664, 0.144], [-0.187, 0.144, 11.593]], "sites_fractional": [["Ge", 0.9274, 0.4688, 0.2608], ["O", 0.9125, 0.3811, 0.6337], ["Y", 0.2322, 0.0958, 0.7118], ["Y", 0.2278, 0.5949, 0.3769], ["Y", 0.2539, 0.466, 0.6983], ["O", 0.2872, 0.7684, 0.008], ["O", 0.185, 0.6562, 0.7555], ["Y", 0.2548, 0.8923, 0.1503], ["O", 0.8769, 0.3255, 0.8825], ["O", 0.4271, 0.0532, 0.7833], ["O", 0.6099, 0.7463, 0.9248], ["Y", 0.0339, 0.7056, 0.1571], ["O", 0.2457, 0.1099, 0.5229], ["O", 0.6348, 0.5044, 0.8957], ["O", 0.3586, 0.2518, 0.9962], ["Y", 0.025, 0.2809, 0.7582], ["Y", 0.559, 0.9329, 0.1698], ["Y", 0.718, 0.0122, 0.4198], ["Ge", 0.4878, 0.5796, 0.1897], ["Y", 0.4974, 0.1225, 0.9565], ["O", 0.6302, 0.3547, 0.3965], ["Y", 0.7403, 0.7331, 0.5822], ["O", 0.2076, 0.7348, 0.2494], ["O", 0.3548, 0.6572, 0.518], ["Y", 0.7459, 0.88, 0.9109], ["O", 0.7233, 0.8958, 0.2719], ["O", 0.2071, 0.2829, 0.6793], ["O", 0.8746, 0.8868, 0.5247], ["Y", 0.0355, 0.9952, 0.9261], ["Y", 0.772, 0.1905, 0.9717], ["O", 0.6053, 0.49, 0.1439], ["Y", 0.9806, 0.535, 0.5348], ["Y", 0.4668, 0.7682, 0.4076], ["Y", 0.032, 0.0814, 0.4781], ["O", 0.0979, 0.6898, 0.4964], ["Y", 0.5224, 0.6375, 0.7964], ["O", 0.9178, 0.0678, 0.3157], ["Y", 0.8853, 0.949, 0.1756], ["Y", 0.9948, 0.4365, 0.9904], ["O", 0.1282, 0.3154, 0.0778], ["Y", 0.5409, 0.2709, 0.2603], ["O", 0.862, 0.5689, 0.9117], ["O", 0.5442, 0.1008, 0.551], ["Y", 0.8674, 0.9934, 0.6864], ["O", 0.8183, 0.7884, 0.0733], ["O", 0.9364, 0.855, 0.8299], ["O", 0.825, 0.1233, 0.5368], ["O", 0.4182, 0.792, 0.7366], ["Y", 0.4018, 0.0588, 0.4112], ["Y", 0.2426, 0.2937, 0.4759], ["O", 0.3881, 0.5048, 0.8393], ["O", 0.8728, 0.6822, 0.4521], ["O", 0.6654, 0.3641, 0.6278], ["O", 0.6322, 0.5939, 0.6595], ["O", 0.9236, 0.1054, 0.0695], ["Y", 0.5219, 0.9366, 0.649], ["O", 0.1042, 0.904, 0.4904], ["O", 0.1669, 0.4686, 0.5169], ["O", 0.6606, 0.0146, 0.0183], ["Y", 0.7749, 0.4693, 0.7609], ["Y", 0.526, 0.2482, 0.6679], ["O", 0.5863, 0.2511, 0.8478], ["O", 0.8855, 0.6178, 0.68], ["O", 0.1437, 0.1598, 0.8914], ["O", 0.4037, 0.9129, 0.2836], ["O", 0.0758, 0.6104, 0.003], ["O", 0.8394, 0.0616, 0.8546], ["O", 0.1903, 0.9359, 0.8088], ["Y", 0.7906, 0.3055, 0.5019], ["O", 0.5548, 0.7187, 0.1988], ["Y", 0.7553, 0.7121, 0.2974], ["Ge", 0.2147, 0.2057, 0.0223], ["O", 0.0583, 0.8871, 0.0855], ["Y", 0.2569, 0.5993, 0.9503], ["O", 0.3861, 0.5333, 0.0822], ["Y", 0.027, 0.1998, 0.207], ["O", 0.4076, 0.9759, 0.0421], ["O", 0.6324, 0.6517, 0.4302], ["O", 0.6131, 0.87, 0.4914], ["Y", 0.3577, 0.8818, 0.8844], ["O", 0.853, 0.5874, 0.1883], ["O", 0.1896, 0.0935, 0.1248], ["Y", 0.7217, 0.6166, 0.0276], ["O", 0.4085, 0.3846, 0.5891], ["O", 0.5755, 0.0867, 0.2963], ["O", 0.703, 0.8821, 0.7173], ["O", 0.0779, 0.2391, 0.3847], ["Y", 0.5469, 0.4923, 0.5018], ["O", 0.912, 0.3576, 0.164], ["O", 0.0321, 0.1002, 0.6769], ["Ge", 0.9899, 0.8027, 0.4506], ["O", 0.3766, 0.898, 0.5252], ["O", 0.0689, 0.5312, 0.2706], ["Y", 0.508, 0.3984, 0.9788], ["O", 0.1047, 0.44, 0.8333], ["O", 0.375, 0.2405, 0.348], ["O", 0.4251, 0.5534, 0.3251], ["Y", 0.2446, 0.7834, 0.6093], ["O", 0.5997, 0.248, 0.0777], ["O", 0.8788, 0.4406, 0.3981], ["Y", 0.9982, 0.6766, 0.8227], ["O", 0.9562, 0.81, 0.2988]]}, "run_times": ["r²SCAN and HSE06 on the channel's crystal in our DFT code (8 atoms): 227 s on 16 vCPUs (AMD EPYC).", "melt, quench and vibrations of the glass with PET-MAD, 6 runs (102 atoms): 1,871 to 2,414 s each on 4 vCPUs (AMD EPYC).", "r²SCAN relaxation of the glass in our DFT code, 6 runs (102 atoms): 98 to 624 s each on 16 vCPUs (AMD EPYC, Intel Xeon).", "levels of the glass in our DFT code, once with HSE06 and twice with dielectric-dependent PBE0, 6 runs (102 atoms): 243 to 531 s each on 16 vCPUs (AMD EPYC, Intel Xeon).", "melt and quench of the insulator on the channel with PET-MAD, 10 runs (224 atoms): 868 to 2,345 s each on 16 vCPUs (AMD EPYC).", "r²SCAN relaxation of the stack in our DFT code, 10 runs (224 atoms): 247 to 515 s each on 16 vCPUs (AMD EPYC, Intel Xeon)."]}